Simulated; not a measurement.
{"formula": "GdReH9", "space_group": "P6_3/mmc", "property": "Mössbauer parameters", "of": {"nucleus": "155Gd"}, "method": {"name": "r²SCAN", "program": "dft", "known_error": "In our tests its isomer shifts missed 17 measured ones by 0.02 mm/s on average, of a range of 0.7."}, "notes": ["The parameters are for atoms at rest. Velocities are for the γ ray of 86.5 keV. The coupling is eQVzz, for the ground level's tabulated quadrupole moment Q of +1270 mb (Stone, IAEA, INDC(NDS)-0833, 2021).", "The isomer shift is against a source in SmPd₃, from the density at the nucleus by a straight line that is fitted to the measured shifts of 17 sites. Thirteen of those sites are in closely related silicides, and none is in an oxide. In our tests on three metals, Vzz was 0.4 to 1.6 times the measured one.", "Spin–orbit coupling is left out, which can move the gradients at and beside Gd and Re. In our tests it moved some heavy elements' by next to nothing, and Bi's in Bi₂Se₃ by over half.", "The gradients are those of the magnetic state, whose order, uneven filling of the orbitals or slight distortion can give a site a gradient or an asymmetry that the structure's symmetry forbids.", "The remaining notes are on the crystal's structure and ground state.", "The ground state's two gaps alone don't show whether spin–orbit coupling has inverted the bands.", "r²SCAN can choose the wrong magnetic order, or give one to a crystal that really has none."], "caution": "The crystal's structure or ground state is in some doubt; see the notes after the results.", "structure": {"cell": {"a": 4.821, "c": 8.51}, "sites": [["Gd", "2a", 0, 0, 0], ["Re", "2c", "1/3", "2/3", 0.25], ["H", "6h", 0.13, 0.26, 0.25], ["H", "12k", 0.4784, 0.9568, 0.1085]], "relaxed_in": "r²SCAN", "starting_structure": "a guess, made by putting other elements into another crystal's structure, and relaxing or resizing it with learned potentials"}, "values": {"sites": {"Gd": {"isomer_shift_mm_per_s": 0.89, "quadrupole_coupling_mm_per_s": -7.08, "Vzz_1e21_V_per_m2": -16.1, "asymmetry": 0.08, "Vzz_axis": "along c"}}}, "ground_state": {"method": "r²SCAN", "program": "dft", "energy_above_hull_meV_per_atom": 47, "magnetic_order": "antiferromagnetic"}, "notes_on_the_results": {"notes": ["No hyperfine field is given, since in our tests at Eu and Gd its contact part was 3 to 8 times the whole measured field.", "The remaining notes are on the crystal's structure and ground state.", "In its magnetic order, a distortion strains the crystal by up to 0.5% and shifts atoms by up to 0.07 Å, which is averaged out in the structure that is given.", "In r²SCAN, a gap as narrow as this crystal's is often half the real one, or less."]}, "run_times": {"this_property": ["r²SCAN single point with electric field gradients (44 atoms, 128 k-points, spin-polarised): 18 s on 16 vCPUs (AMD EPYC)."]}}